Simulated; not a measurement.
{"material": "amorphous SiO₂/largely crystalline HfO₂ with an oxide layer of 75% Dy and 25% Sr", "family": "dipole layers between amorphous silica and largely crystalline hafnia", "design": {"dopant": "Dy", "codopant": "Sr", "share": 25}, "added_cations_1e14_per_cm2": {"Dy": 5.44, "Sr": 1.81}, "method": "Learned potentials made this structure. NEP89 quenched the two films, and PET-MAD relaxed them, and then, with every mass set to 25 u, melted the middle of the stack at 5000 K, held it at 3200 K for 4.5 ps, cooled it to 1400 K in 9 ps and then to 100 K, and relaxed it. r²SCAN in our DFT code at 500 eV (PAW, Γ point, dipole correction) then relaxed it for up to 12 steps, towards 0.12 eV/Å. Atoms tagged 0 stayed where the potentials put them, and those tagged 2 moved as one body. The undoped stacks' and crystalline oxides' values were calculated beforehand in our DFT code, with the same PAW files. A threshold shift is the vacuum step of a blank, which is the same stack with a layer of HfO₂, less this stack's. The learned potential is poor for open 4f shells, so it melted Y in place of Dy, and only the DFT relaxation tells the two apart. There Dy is trivalent, with its 4f electrons held in the core, so their levels are left out of the gap.", "check_against_measurements": "This method missed its check: for six elements, differences between mean shifts were 0.32 V off, where 0.25 was allowed and predicting no change gives 0.44. That supports a large change's direction, and not its size. The other quantities are unchecked. Measured with Dy alone, in other stacks: about −0.25 V from a 1 nm cap, of which an unknown share reached the interface (Van Elshocht et al., Journal of Vacuum Science and Technology B 27, 209, 2009). Measured with Sr alone, in other stacks: the most negative of five caps of unknown dose (Kirsch et al., Applied Physics Letters, 2008), whose shifts were 0.25 to 0.6 V in size (Sivasubramani et al., VLSI Symposium 2007).", "limits": "There is no silicon channel, gate metal or fixed charge, and the layer was put at the interface by hand. The potentials have no explicit long-range electrostatics. PET-MAD's energies favour large dipoles more than r²SCAN's do, so it probably exaggerates differences between layers. The slab's free faces can set its gap. The melt's height is fixed by an assumed volume for each oxide, which the added thickness mostly repeats.", "note": "This is one small glass. Its step scatters from glass to glass by 0.6 to 1.2 V, depending on the layer, so only the mean of many is a prediction. A state's shares are as our DFT code divides it among the atoms, and another division would give other shares.", "caution": "Some of these results are doubtful; see the notes after them.", "zero_of_the_shifts": "The blank only adds HfO₂ to HfO₂, which should shift nothing, yet its vacuum step lies 0.26 ± 0.05 V from that of the stack with no layer, for an unknown cause. So the zero of these shifts is unsure by about that much, and those from the blank were mostly more negative than the measured ones.", "threshold_shift_of_all_cells_V": {"mean": -0.654, "standard_error": 0.077, "cells": 128, "mean_from_the_stack_with_no_layer": -0.39}, "r2SCAN": {"vacuum_step_hafnia_less_silica_eV": 0.816, "slab_gap_eV": 4.136, "highest_filled_state_shares": {"Si": 0.01, "O": 0.95, "Hf": 0.04, "Sr": 0.0, "Dy": 0.0}, "lowest_empty_state_shares": {"Si": 0.2, "O": 0.66, "Hf": 0.03, "Sr": 0.02, "Dy": 0.1}, "threshold_shift_V": -1.212, "largest_force_left_eV_per_angstrom": 0.11, "dopants": {"Dy": {"effective_coordination_number": 5.97, "oxygen_bond_angstrom": 2.322, "share_of_its_oxygens_on_Si": 0.58, "share_of_its_oxygens_on_Hf": 0.5}, "Sr": {"effective_coordination_number": 5.53, "oxygen_bond_angstrom": 2.529, "share_of_its_oxygens_on_Si": 0.9, "share_of_its_oxygens_on_Hf": 0.1}}, "Si_O_Si_bridges": 40, "oxygens_on_one_Si": 16, "O_O_bonds": 0}, "structure_from_the_learned_potentials": {"cell_angstrom": [10.5, 10.5, 30.0], "elements": "Si O O Si Si Si Si O O Si Si O Si O O O O O O Si O O Si O O O O Si O Si O Si O O O O O O Si O O O Si O Si O Si Si O Si O Si Si O O Si O O O O O O O Si O Si O O O O O O O O O O Hf O O O O O O Hf Hf O Hf Hf Hf Hf O Hf O O Hf Hf Hf O O O O O O Hf Hf O O O O O O O Hf O O Hf O O O O O Hf O Hf O O O O O O O Hf O Hf O Hf Hf O O O Hf O Hf Hf O O Sr O O O O O Dy O Dy Sr O Dy Dy Dy Dy O O", "tags": "1110011111001010100011011001101010001010101110000111001010011011011101011112112112111111121112112111212211211121221112212111221212211211211122111111111111111111111", "positions_angstrom": [[9.349, 1.765, 15.457], [4.766, 5.375, 9.97], [2.956, 7.004, 13.536], [3.596, 3.694, 6.518], [5.059, 10.08, 8.337], [3.914, 5.78, 13.961], [1.669, 9.641, 12.199], [8.869, 9.595, 11.726], [8.667, 1.43, 16.943], [6.746, 7.006, 14.843], [6.963, 6.134, 8.105], [6.933, 4.547, 8.395], [10.208, 10.055, 11.043], [4.485, 0.013, 5.127], [3.416, 5.03, 15.29], [4.47, 0.942, 7.641], [1.136, 4.582, 14.092], [0.477, 1.61, 7.784], [4.698, 9.013, 7.19], [1.615, 8.083, 6.976], [1.354, 8.994, 13.67], [9.021, 3.764, 10.029], [4.222, 6.594, 6.47], [10.403, 2.972, 15.574], [6.134, 3.028, 10.016], [10.227, 4.294, 7.127], [6.672, 10.283, 8.504], [4.738, 9.291, 11.374], [2.996, 2.47, 13.357], [5.058, 1.201, 6.124], [5.463, 2.727, 12.996], [3.952, 9.093, 5.726], [9.964, 0.12, 9.579], [4.401, 7.62, 5.19], [2.312, 8.982, 5.767], [0.42, 6.954, 6.904], [7.591, 5.714, 15.491], [8.428, 6.353, 7.402], [4.677, 3.782, 9.608], [5.656, 6.439, 7.213], [0.756, 0.485, 11.969], [4.059, 3.789, 8.065], [4.021, 3.271, 12.391], [3.966, 4.863, 12.641], [7.57, 3.387, 9.308], [4.502, 2.638, 5.673], [7.608, 0.792, 7.605], [0.862, 3.185, 7.602], [8.03, 2.126, 8.476], [5.797, 6.342, 10.753], [3.272, 9.727, 12.096], [0.086, 4.369, 9.931], [9.959, 5.845, 7.643], [2.048, 3.235, 6.501], [6.862, 6.904, 9.558], [10.395, 0.1, 8.038], [5.068, 7.69, 11.334], [1.39, 3.783, 9.028], [3.802, 5.15, 5.869], [4.518, 9.751, 9.818], [0.851, 8.805, 11.04], [8.996, 0.065, 7.176], [0.628, 4.418, 11.427], [1.424, 7.356, 13.892], [0.916, 9.347, 7.777], [0.242, 5.007, 12.874], [3.772, 3.073, 10.781], [5.669, 10.105, 12.384], [6.688, 1.162, 6.289], [10.264, 5.845, 9.265], [2.917, 7.122, 7.385], [5.794, 0.468, 15.579], [4.465, 5.579, 17.71], [1.492, 3.598, 20.353], [9.136, 10.101, 20.26], [6.791, 0.288, 24.873], [7.504, 6.77, 17.574], [6.224, 3.422, 20.277], [8.721, 6.065, 23.233], [10.462, 5.768, 19.778], [8.093, 2.27, 14.504], [9.985, 4.024, 22.492], [4.048, 5.148, 20.219], [6.535, 1.388, 17.282], [2.786, 8.714, 19.645], [9.436, 6.883, 17.267], [0.587, 4.058, 18.612], [5.294, 6.738, 20.222], [0.249, 2.409, 21.57], [5.319, 5.865, 23.742], [9.172, 7.576, 21.078], [5.608, 2.409, 21.931], [2.741, 10.142, 18.106], [3.632, 9.456, 23.701], [7.173, 9.887, 19.921], [10.383, 5.982, 21.863], [7.658, 7.643, 22.527], [6.309, 10.076, 18.159], [0.862, 1.955, 17.975], [1.722, 7.43, 18.308], [6.703, 4.866, 24.716], [6.342, 7.826, 16.208], [0.423, 7.566, 22.997], [5.551, 9.907, 23.682], [2.704, 1.466, 19.077], [6.426, 8.387, 20.991], [7.465, 2.731, 22.783], [6.219, 6.124, 21.977], [6.752, 5.569, 11.792], [3.613, 7.663, 21.294], [2.043, 2.528, 22.618], [0.949, 8.495, 20.446], [2.795, 0.6, 22.445], [6.117, 7.936, 23.853], [7.987, 8.253, 18.789], [10.119, 7.803, 19.009], [3.376, 10.448, 20.65], [6.436, 0.32, 22.065], [4.677, 4.152, 22.719], [1.277, 4.963, 16.94], [3.565, 6.596, 24.245], [2.968, 4.152, 21.64], [3.906, 2.467, 20.615], [9.808, 0.886, 18.741], [8.6, 9.322, 23.144], [9.944, 0.856, 22.588], [10.024, 0.352, 15.035], [8.956, 2.452, 24.822], [10.409, 9.635, 17.919], [1.892, 5.691, 22.21], [4.512, 1.342, 23.269], [7.838, 3.637, 19.1], [6.884, 5.687, 19.152], [8.233, 0.981, 23.703], [6.513, 3.424, 17.573], [10.249, 9.344, 21.921], [8.357, 4.108, 23.918], [9.604, 2.861, 19.861], [0.988, 0.914, 20.322], [3.221, 8.128, 16.044], [2.515, 7.724, 23.0], [1.51, 9.655, 22.749], [4.71, 3.827, 18.698], [2.823, 6.381, 16.932], [9.17, 4.893, 13.245], [2.788, 0.703, 15.455], [8.694, 7.185, 11.693], [2.828, 3.359, 18.126], [4.548, 8.053, 18.825], [5.47, 6.225, 14.177], [0.873, 7.15, 15.373], [9.196, 4.336, 17.741], [1.271, 9.681, 16.093], [0.438, 6.667, 12.768], [4.349, 0.785, 13.901], [7.788, 10.252, 13.738], [7.598, 7.834, 13.801], [4.61, 9.456, 16.944], [9.934, 5.274, 15.746], [7.137, 4.127, 13.578], [2.09, 3.061, 15.494], [4.681, 1.685, 18.122], [7.65, 1.437, 19.166]]}, "structure_after_r2SCAN": {"cell_angstrom": [10.5, 10.5, 30.0], "elements": "Si O O Si Si Si Si O O Si Si O Si O O O O O O Si O O Si O O O O Si O Si O Si O O O O O O Si O O O Si O Si O Si Si O Si O Si Si O O Si O O O O O O O Si O Si O O O O O O O O O O Hf O O O O O O Hf Hf O Hf Hf Hf Hf O Hf O O Hf Hf Hf O O O O O O Hf Hf O O O O O O O Hf O O Hf O O O O O Hf O Hf O O O O O O O Hf O Hf O Hf Hf O O O Hf O Hf Hf O O Sr O O O O O Dy O Dy Sr O Dy Dy Dy Dy O O", "tags": "1110011111001010100011011001101010001010101110000111001010011011011101011112112112111111121112112111212211211121221112212111221212211211211122111111111111111111111", "positions_angstrom": [[9.242, 1.731, 15.412], [4.72, 5.36, 9.945], [2.836, 6.964, 13.498], [3.596, 3.694, 6.518], [5.059, 10.08, 8.337], [3.793, 5.734, 13.916], [1.558, 9.595, 12.165], [8.734, 9.596, 11.667], [8.537, 1.376, 16.879], [6.614, 6.967, 14.789], [6.963, 6.134, 8.105], [6.933, 4.547, 8.395], [10.098, 10.044, 11.032], [4.485, 0.013, 5.127], [3.308, 4.973, 15.239], [4.47, 0.942, 7.641], [1.03, 4.563, 14.092], [0.477, 1.61, 7.784], [4.698, 9.013, 7.19], [1.615, 8.083, 6.976], [1.254, 8.954, 13.633], [9.006, 3.768, 10.02], [4.222, 6.594, 6.47], [10.287, 2.942, 15.543], [6.118, 3.027, 10.013], [10.227, 4.294, 7.127], [6.672, 10.283, 8.504], [4.643, 9.264, 11.356], [2.882, 2.436, 13.324], [5.058, 1.201, 6.124], [5.352, 2.706, 12.993], [3.952, 9.093, 5.726], [9.933, 0.132, 9.564], [4.401, 7.62, 5.19], [2.312, 8.982, 5.767], [0.42, 6.954, 6.904], [7.45, 5.66, 15.41], [8.428, 6.353, 7.402], [4.651, 3.765, 9.614], [5.656, 6.439, 7.213], [0.654, 0.447, 11.964], [4.059, 3.789, 8.065], [3.915, 3.235, 12.372], [3.834, 4.829, 12.586], [7.556, 3.385, 9.311], [4.502, 2.638, 5.673], [7.608, 0.792, 7.605], [0.862, 3.185, 7.602], [8.03, 2.126, 8.476], [5.742, 6.33, 10.733], [3.154, 9.674, 12.015], [0.076, 4.362, 9.929], [9.959, 5.845, 7.643], [2.048, 3.235, 6.501], [6.829, 6.901, 9.551], [10.395, 0.1, 8.038], [4.986, 7.668, 11.289], [1.39, 3.783, 9.028], [3.802, 5.15, 5.869], [4.49, 9.751, 9.799], [0.713, 8.771, 11.015], [8.996, 0.065, 7.176], [0.608, 4.384, 11.423], [1.31, 7.319, 13.87], [0.916, 9.347, 7.777], [0.155, 4.966, 12.858], [3.731, 3.03, 10.748], [5.548, 10.072, 12.388], [6.688, 1.162, 6.289], [10.268, 5.839, 9.258], [2.917, 7.122, 7.385], [5.687, 0.42, 15.527], [4.325, 5.504, 17.638], [1.362, 3.525, 20.269], [8.998, 10.038, 20.199], [6.646, 0.227, 24.799], [7.345, 6.753, 17.526], [6.086, 3.364, 20.208], [8.576, 6.003, 23.159], [10.317, 5.701, 19.709], [8.003, 2.237, 14.439], [9.84, 3.963, 22.418], [3.908, 5.076, 20.147], [6.402, 1.317, 17.256], [2.641, 8.644, 19.574], [9.273, 6.825, 17.216], [0.436, 3.993, 18.553], [5.14, 6.678, 20.17], [0.104, 2.351, 21.508], [5.173, 5.803, 23.668], [9.025, 7.514, 21.008], [5.456, 2.37, 21.871], [2.564, 10.074, 18.037], [3.486, 9.394, 23.627], [7.025, 9.844, 19.886], [10.236, 5.921, 21.805], [7.512, 7.581, 22.453], [6.138, 10.017, 18.14], [0.721, 1.884, 17.91], [1.578, 7.382, 18.231], [6.558, 4.804, 24.643], [6.196, 7.795, 16.14], [0.278, 7.504, 22.923], [5.406, 9.846, 23.608], [2.559, 1.404, 19.011], [6.275, 8.327, 20.922], [7.32, 2.67, 22.709], [6.069, 6.055, 21.9], [6.681, 5.548, 11.769], [3.468, 7.591, 21.219], [1.898, 2.466, 22.544], [0.803, 8.438, 20.374], [2.65, 0.538, 22.371], [5.971, 7.874, 23.779], [7.835, 8.211, 18.734], [9.963, 7.748, 18.955], [3.231, 10.374, 20.574], [6.291, 0.259, 21.992], [4.532, 4.09, 22.646], [1.149, 4.923, 16.896], [3.419, 6.534, 24.171], [2.817, 4.094, 21.569], [3.762, 2.402, 20.538], [9.671, 0.812, 18.681], [8.454, 9.26, 23.07], [9.798, 0.795, 22.514], [9.925, 0.32, 14.994], [8.81, 2.39, 24.748], [10.255, 9.573, 17.852], [1.746, 5.629, 22.136], [4.366, 1.28, 23.195], [7.696, 3.592, 19.036], [6.744, 5.644, 19.086], [8.088, 0.919, 23.629], [6.368, 3.355, 17.515], [10.107, 9.288, 21.862], [8.212, 4.046, 23.844], [9.46, 2.803, 19.8], [0.844, 0.859, 20.256], [3.091, 8.076, 15.978], [2.369, 7.662, 22.926], [1.364, 9.593, 22.675], [4.563, 3.76, 18.627], [2.693, 6.342, 16.88], [9.077, 4.835, 13.174], [2.691, 0.638, 15.424], [8.608, 7.167, 11.712], [2.69, 3.281, 18.025], [4.389, 7.979, 18.737], [5.341, 6.206, 14.105], [0.726, 7.125, 15.338], [9.053, 4.271, 17.665], [1.148, 9.631, 16.073], [0.333, 6.628, 12.739], [4.247, 0.762, 13.886], [7.677, 10.224, 13.733], [7.486, 7.801, 13.762], [4.438, 9.453, 16.892], [9.803, 5.239, 15.716], [7.05, 4.093, 13.578], [1.969, 3.016, 15.494], [4.529, 1.605, 18.04], [7.517, 1.38, 19.105]]}, "notes_on_the_results": {"known_limit": "Where our DFT code holds a lanthanide's 4f shell in the core, it uses pslibrary's PAW files with an added f projector. That projector was set by agreement with VASP, so a repeat in VASP isn't wholly independent. "}, "run_times": ["melt and quench of 2 cells with the learned potential PET-MAD, 64 runs (163 atoms): 3,008 to 5,317 s each on 4 vCPUs (AMD EPYC, Intel Xeon).", "r²SCAN relaxation in our DFT code, 128 runs (163 atoms): 132 to 800 s each on 16 vCPUs (AMD EPYC, Intel Xeon).", "HSE06 single point in our DFT code, 4 runs (163 atoms): 485 to 1,202 s each on 16 vCPUs (AMD EPYC, Intel Xeon)."]}